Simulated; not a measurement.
{"formula": "La2Ir4CuSi3", "space_group": "P-4m2", "property": "Bader charges", "method": {"name": "r²SCAN, with Bader's analysis of the density", "program": "our DFT code", "known_error": "In our tests on over 100 crystals, our DFT code's and VASP's mean charges of an element differed by 0.01 e in the median, and by about 0.3 e at most, in perchlorates, where our DFT code's match a calculation with all the electrons."}, "notes": ["Sites are numbered by element in the order of the structure's list, and are given only where an element's atoms differ by 0.05 e or more.", "A Bader charge is not an oxidation state: in a salt it's usually smaller, and in an alloy it also counts how the atoms share the space.", "Our own script averages the atoms' charges, and gives any maximum of the density on a bond between two like atoms of a non-metal or metalloid to those atoms.", "Electrons between the atoms, as in an electride, count as an atom's unless the density has a maximum there.", "The values leave out spin–orbit coupling."], "structure": {"cell": {"a": 4.17, "c": 10.109}, "sites": [["La", "2g", 0, 0.5, 0.2572], ["Ir", "1a", 0, 0, 0], ["Ir", "1b", 0.5, 0.5, 0], ["Ir", "2g", 0, 0.5, 0.6347], ["Cu", "1c", 0.5, 0.5, 0.5], ["Si", "1d", 0, 0, 0.5], ["Si", "2g", 0, 0.5, 0.8754]], "relaxed_in": "r²SCAN", "starting_structure": "a calculated one from the Alexandria database"}, "values": {"mean_charges_e": {"La": 1.63, "Ir": -1.47, "Cu": 0.11, "Si": 0.84}, "charges_of_unlike_sites_e": {"Ir1": -1.39, "Ir2": -1.39, "Ir3": -1.55, "Si1": 0.57, "Si2": 0.97}, "mean_basin_volumes_Å3": {"La": 19.3, "Ir": 22.5, "Cu": 12.2, "Si": 11.7}}, "ground_state": {"method": "r²SCAN", "program": "our DFT code", "energy_above_hull_meV_per_atom": 41, "magnetic_order": "none"}, "run_times": {"this_property": ["Our DFT code, r²SCAN single point with Bader charges (10 atoms, 486 k-points): 58 s on 4 vCPUs (AMD EPYC)."]}}